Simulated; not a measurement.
{"about": "The threshold displacement energy is the least kinetic energy that one atom of a crystal has to be given for a defect to be left behind. It decides which ions and electrons damage the crystal in plasma etching, ion implantation and electron microscopy, and it depends strongly on the direction of the kick.", "case": "Al, bonded to 4 As, in AlAs (zinc blende structure), kicked in one direction (about 3° off [1 1 1], 3° from pointing at a bonded neighbour)", "series": ["Displacing Al, bonded to 4 As, in AlAs (zinc blende structure), as the kick's direction (indexed in cubic axes) changes", "Displacing an atom A, bonded to 4 X, in crystals AX of the zinc blende structure, with the kick's direction fixed (about 3° off [1 1 1], 3° from pointing at a bonded neighbour), as the crystal changes"], "method": "Born–Oppenheimer molecular dynamics in r²SCAN, in VASP (plane waves to 300 eV, the PAW files Al, As, one mean-value k-point, no spin, and Gaussian smearing of 0.1 eV), in a cell of 144 atoms at the lattice constants of r²SCAN. One atom of the relaxed crystal is given the kick, and our own velocity Verlet integrator moves the atoms on VASP's forces. Friction on the half of the atoms that lie farthest from the kick stands in for the rest of the crystal. A trajectory ends once every atom is back on a site of its own element, though not necessarily its first one, or once the damage has stopped changing. What is left is then relaxed, and counts as damage if an atom is still out of place and the cell lies over 0.5 eV above the perfect one. The kick is raised in strides of 20%, or more while no atom gets far, and the first stride that leaves damage is halved. Where an atom first went over 1.8 bonds and came back, at under two thirds of the threshold, the kicks 9.5% on either side are tried too.", "limits": "The nuclei are classical and start at rest, with no thermal or zero-point motion, which would blur the threshold. The electrons stay in their lowest state without spin, so excited states and doping play no part. The cell as a whole is neutral, though a vacancy and an interstitial in it can take opposite charges. Damage counts as lasting if it's still there at the end, however small the barrier to its healing, so much of it may not survive at room temperature. A stronger kick doesn't always leave more damage, and a narrow window of damage can be missed between the kicks that were tried, or below them.", "tests_of_the_method": "The cell's size, the friction and the rules for ending a trajectory were tested without DFT, on 180 thresholds in eight classical models of Si, diamond, SiC, GaN, CdTe, quartz and MgO, against longer runs in cells of about 4,000 atoms with no friction, and with the damage relaxed in both. Of the thresholds for any damage, 60% were the same and 86% within 20%, but 8% differed by over a factor of 1.5, and those for a vacancy and an interstitial did about as well. In the same models a search in steps of 9.5% found a lower window of damage in a tenth of the cases, a median 30% lower. The PAW files' errors at short range are from two free atoms' energy in r²SCAN, in VASP at 400 eV, less that with all electrons, in PySCF. Of 24 relaxed vacancy–interstitial pairs that were drawn at random (in Al2O3, AlN, GaAs, Ge, MgO, Si3N4, SiC, SiGe, SiO2), and run for 0.5 ps at about 250 K, 24 lasted. ", "lab_check": "In tetrahedral semiconductors this method passed its check against measurements. It sets r²SCAN's least threshold for a vacancy and an interstitial, over 10 to 16 directions, against one study's least threshold for each atom, as measured by irradiation with electrons: Si in Si, 10.4 against 12.9 eV (−19%, Loferski and Rappaport, Phys. Rev. 111, 432 (1958)); Ge in Ge, 9.52 against 14.5 eV (−34%, Loferski and Rappaport, Phys. Rev. 111, 432 (1958)); C in diamond, 31.1 against 35 eV (−11%, Phys. Rev. B 14, 3690 (1976)); C in SiC (3C), 18 against 21 eV (−14%, Limoge, C. R. Physique 9, 370 (2008)); As in GaAs, 10.4 against 10 eV (+4%, Barry et al., IEEE Trans. Nucl. Sci. 37, 1726 (1990)); P in InP, 10.4 against 8 eV (+30%, Massarani and Bourgoin, Phys. Rev. B 34, 2470 (1986)); Ga in GaN, 23.7 against 19 eV (+25%, IEEE Trans. Nucl. Sci. (2002)). The median error is 19%, against a pass mark of 25%. Of the 13 pairs whose measured values differ by a factor of 1.5 or more, 11 are in the right order, against a mark of 80%, and the error in their log ratios is 32% of those ratios' size, against a mark of 50%. Our rule for an empty site was changed after InP's first results had been seen. That is 7 of the 14 atoms that were planned, and the rest were left out for their cost and their little use in chips. Indium in InP wasn't among them, as its two measurements disagree (3 to 4 eV, and 6.7), but our 10.4 eV is at least 55% over both, and with 6.7 the pairs' order would just miss its mark. Our damage may be among any element and has to last only a picosecond or less, whereas a measurement is put down to one element, and sees only defects that last far longer.", "crystal_in_r²SCAN": {"name": "AlAs (zinc blende structure)", "axes_in_which_directions_are_indexed_Å": {"a": [5.676, 0.0, 0.0], "b": [0.0, 5.676, 0.0], "c": [0.0, 0.0, 5.676]}, "volume_per_atom_Å³": 22.86, "masses_Da": {"Al": 26.98, "As": 74.92}, "shortest_distance_between_the_supercell's_images_Å": 16.5, "the_struck_atom's_bonds_Å": {"As": [2.46, 2.46, 2.46, 2.46]}, "the_struck_atom's_Bader_charge": 1.98, "mean_Bader_charges": {"Al": 1.98, "As": -1.98}}, "direction": {"name": "about 3° off [1 1 1], 3° from pointing at a bonded neighbour", "unit_vector": [0.612, 0.579, 0.538], "atoms_near_its_line": [{"element": "As", "ahead_Å": 2.45, "aside_Å": 0.13}, {"element": "Al", "ahead_Å": 3.27, "aside_Å": 2.33}, {"element": "Al", "ahead_Å": 3.38, "aside_Å": 2.16}]}, "threshold_displacement_energy_in_r²SCAN": {"for_any_lasting_damage": {"eV": 23.7, "between_eV": [22.6, 24.8]}, "for_a_vacancy_and_an_interstitial": {"eV": 23.7, "between_eV": [22.6, 24.8]}, "about": "Each is the middle of the two kicks that it lies between. The second needs an empty site: one that is left over when as many sites as possible are each given an atom of their own, within 0.8 of their shortest bond, or 0.65 for an atom of another element that has a nearer site. The second is usually sought up to three times the first, or 153 eV. The first also counts switched bonds and swapped atoms, if they cost over 0.5 eV. Either counts damage among any of the crystal's elements, and not only the struck one."}, "kicks_tried_in_r²SCAN": [{"kick_eV": 6.91, "outcome": "no damage: the crystal healed", "farthest_move_of_the_struck_atom_Å": 1.51, "most_kinetic_energy_of_another_atom_eV": 3.7, "fs": 277, "steps": 72, "drift_in_energy_as_percent_of_the_kick": 0.8}, {"kick_eV": 8.29, "outcome": "no damage: the crystal healed", "farthest_move_of_the_struck_atom_Å": 1.76, "most_kinetic_energy_of_another_atom_eV": 4.5, "fs": 369, "steps": 100, "drift_in_energy_as_percent_of_the_kick": 1.0}, {"kick_eV": 9.95, "outcome": "no damage: the crystal healed", "farthest_move_of_the_struck_atom_Å": 2.03, "most_kinetic_energy_of_another_atom_eV": 5.6, "fs": 403, "steps": 113, "drift_in_energy_as_percent_of_the_kick": 1.3}, {"kick_eV": 11.9, "outcome": "no damage: the crystal healed", "farthest_move_of_the_struck_atom_Å": 2.29, "most_kinetic_energy_of_another_atom_eV": 6.9, "fs": 437, "steps": 122, "drift_in_energy_as_percent_of_the_kick": 0.1}, {"kick_eV": 14.3, "outcome": "no damage: the crystal healed", "farthest_move_of_the_struck_atom_Å": 2.59, "most_kinetic_energy_of_another_atom_eV": 8.5, "fs": 438, "steps": 124, "drift_in_energy_as_percent_of_the_kick": 0.1}, {"kick_eV": 17.2, "outcome": "no damage: the crystal healed", "farthest_move_of_the_struck_atom_Å": 2.91, "most_kinetic_energy_of_another_atom_eV": 10.4, "fs": 442, "steps": 129, "drift_in_energy_as_percent_of_the_kick": 0.0}, {"kick_eV": 20.6, "outcome": "no damage: the crystal healed, after 2 As atoms had changed places", "farthest_move_of_the_struck_atom_Å": 3.31, "most_kinetic_energy_of_another_atom_eV": 12.8, "fs": 1053, "steps": 251, "drift_in_energy_as_percent_of_the_kick": -0.4}, {"kick_eV": 22.6, "outcome": "no damage: the crystal healed, after 2 As atoms had changed places", "farthest_move_of_the_struck_atom_Å": 3.72, "most_kinetic_energy_of_another_atom_eV": 14.2, "fs": 980, "steps": 240, "drift_in_energy_as_percent_of_the_kick": -0.3}, {"kick_eV": 24.8, "outcome": "damage (empty sites: 1 Al and 1 As; atoms between sites or sharing one: 1 Al and 2 As)", "farthest_move_of_the_struck_atom_Å": 5.28, "most_kinetic_energy_of_another_atom_eV": 15.8, "stored_energy_eV": 11.23, "fs": 687, "steps": 179, "drift_in_energy_as_percent_of_the_kick": -0.1}], "course_of_the_weakest_damaging_kick_in_r²SCAN": {"kick_eV": 24.8, "columns": ["fs", "the struck atom's distance from its site, Å", "its kinetic energy, eV", "the cell's potential energy, eV"], "rows": [[3.4, 0.45, 23.15, 1.62], [5.17, 0.67, 20.0, 4.7], [7.12, 0.89, 13.74, 10.6], [11.09, 1.14, 0.65, 18.88], [15.98, 1.01, 4.6, 5.39], [24.24, 0.52, 7.37, 2.01], [37.09, 0.58, 6.1, 6.03], [54.31, 1.54, 5.78, 10.43], [81.99, 2.92, 1.64, 15.35], [122.46, 3.73, 0.33, 18.32], [180.34, 4.62, 0.59, 18.15], [272.87, 4.62, 0.12, 17.53], [409.22, 4.6, 0.07, 16.19], [608.88, 5.14, 0.04, 15.67]], "highest_potential_energy": {"eV": 20.17, "as_percent_of_the_kick": 81, "fs": 157.3, "the_struck_atom's_distance_from_its_site_Å": 4.22}, "most_kinetic_energy_of_another_atom": {"element": "As", "eV": 15.76, "fs": 19.5}, "closest_approaches_Å": {"Al–Al": 2.27, "Al–As": 1.43, "As–As": 2.18}, "error_of_the_PAW_files_for_two_free_atoms_that_close_as_percent_of_the_kick": {"Al–As": -0.8, "As–As": -0.1}}, "what_it_leaves_in_r²SCAN": {"kick_eV": 24.8, "the_struck_atom_ends": "between sites, 4.8 Å from its start", "empty_sites": [{"element": "Al", "from_the_struck_atom's_site_Å": 0.0}, {"element": "As", "from_the_struck_atom's_site_Å": 2.46}], "atoms_out_of_place": 3, "those_atoms": [{"atom": "another As (number 1)", "moved_Å": 6.08, "nearest_site": "As", "from_that_site_Å": 1.3, "from_the_nearest_empty_site_or_its_periodic_image_Å": 6.08, "shares_that_site_with_number": 85, "neighbours_Å": [["Al", 2.32], ["As", 2.45], ["Al", 2.47], ["Al", 2.52]]}, {"atom": "the struck Al (number 0)", "moved_Å": 4.85, "nearest_site": "As", "from_that_site_Å": 2.34, "from_the_nearest_empty_site_or_its_periodic_image_Å": 4.85, "neighbours_Å": [["As", 2.4], ["As", 2.46], ["As", 2.47], ["As", 2.49], ["Al", 2.99], ["Al", 3.01], ["Al", 3.02]]}, {"atom": "another As (number 85)", "moved_Å": 1.26, "nearest_site": "As", "from_that_site_Å": 1.26, "from_the_nearest_empty_site_or_its_periodic_image_Å": 7.34, "shares_that_site_with_number": 1, "neighbours_Å": [["Al", 2.34], ["As", 2.45], ["Al", 2.46], ["Al", 2.54]]}], "atoms_that_took_a_like_atom's_site": 0, "stored_energy_eV": 11.23, "stored_as_percent_of_the_kick": 45}, "energies_by_method": {"about": "Single points in VASP, without spin, on the r²SCAN structures from the kick of 24.8 eV, each less the perfect cell's energy in the same method. They show how far the methods agree on the energies behind the threshold, and aren't thresholds themselves.", "potential_energy_of_its_highest_frame": {"r²SCAN": {"eV": 20.17}, "PBEsol": {"eV": 17.57, "percent_over_r²SCAN": -12.9}, "RPBE": {"eV": 18.41, "percent_over_r²SCAN": -8.7}, "HSE06": {"eV": 20.29, "percent_over_r²SCAN": 0.6}, "with_other_settings": {"r²SCAN on four k-points": {"eV": 20.13, "percent_over_r²SCAN": -0.2}}, "the_methods_agree_on_its_sign": true}, "energy_stored_in_the_relaxed_damage": {"r²SCAN": {"eV": 11.23}, "PBEsol": {"eV": 9.51, "percent_over_r²SCAN": -15.3}, "RPBE": {"eV": 9.98, "percent_over_r²SCAN": -11.1}, "HSE06": {"eV": 11.15, "percent_over_r²SCAN": -0.7}, "with_other_settings": {"r²SCAN on four k-points": {"eV": 11.18, "percent_over_r²SCAN": -0.4}}, "the_methods_agree_on_its_sign": true}, "spin": "In r²SCAN, a start from parallel moments on the atoms around the damage finds no lower state with spin."}, "projectiles_from_r²SCAN's_threshold_for_any_damage": {"about": "The least energy with which each could hand a free atom of this element 23.7 eV, in one head-on collision. These aren't a real ion's thresholds: it loses energy on its way in and pushes on several atoms at once, but in a compound can hand on more by way of another element's atom.", "ions_eV": {"H": 171.0, "He": 52.7, "B": 29.0, "F": 24.4, "Ar": 24.6, "As": 30.4, "Xe": 41.9}, "electron_keV": 237.0}, "structures": {"about": "Lengths are in Å, positions are Cartesian, and atoms are counted from 0.", "primitive_cell": {"symbols": ["Al", "As"], "cell": [[0.0, 2.8381, 2.8381], [2.8381, 0.0, 2.8381], [2.8381, 2.8381, 0.0]], "positions": [[0.0, 0.0, 0.0], [1.4191, 1.4191, 1.4191]]}, "struck_atom_of_the_primitive_cell": 0, "supercell_in_primitive_vectors": [[-5, 2, 2], [-2, 5, -1], [2, 1, -5]], "struck_atom_of_the_supercell": {"number": 0, "starts_at": [14.191, -11.352, -2.838]}, "supercell_after_the_kick_of_24.8_eV": {"symbols": ["Al", "As", "Al", "As", "Al", "As", "Al", "As", "Al", "As", "Al", "As", "Al", "As", "Al", "As", "Al", "As", "Al", "As", "Al", "As", "Al", "As", "Al", "As", "Al", "As", "Al", "As", "Al", "As", "Al", "As", "Al", "As", "Al", "As", "Al", "As", "Al", "As", "Al", "As", "Al", "As", "Al", "As", "Al", "As", "Al", "As", "Al", "As", "Al", "As", "Al", "As", "Al", "As", "Al", "As", "Al", "As", "Al", "As", "Al", "As", "Al", "As", "Al", "As", "Al", "As", "Al", "As", "Al", "As", "Al", "As", "Al", "As", "Al", "As", "Al", "As", "Al", "As", "Al", "As", "Al", "As", "Al", "As", "Al", "As", "Al", "As", "Al", "As", "Al", "As", "Al", "As", "Al", "As", "Al", "As", "Al", "As", "Al", "As", "Al", "As", "Al", "As", "Al", "As", "Al", "As", "Al", "As", "Al", "As", "Al", "As", "Al", "As", "Al", "As", "Al", "As", "Al", "As", "Al", "As", "Al", "As", "Al", "As", "Al", "As", "Al", "As"], "cell": [[11.3525, -8.5144, -8.5144], [11.3525, -8.5144, 8.5144], [-11.3525, -8.5144, 8.5144]], "positions": [[11.31, -14.11, -5.59], [17.52, -6.76, 3.41], [14.1, -14.09, -0.07], [15.63, -12.65, 1.25], [14.22, -17.0, 2.87], [15.64, -15.55, 4.24], [17.0, -14.11, 2.73], [18.43, -12.79, 4.24], [14.16, -19.8, 5.68], [15.61, -18.41, 7.12], [8.49, -8.47, -5.71], [9.91, -7.08, -4.29], [8.42, -11.27, -2.74], [9.96, -9.93, -1.43], [11.35, -8.58, -2.99], [12.69, -7.11, -1.54], [8.49, -14.2, 0.02], [9.91, -12.77, 1.43], [11.36, -11.46, -0.08], [12.74, -10.0, 1.36], [8.45, -17.06, 2.89], [9.89, -15.61, 4.26], [11.31, -14.21, 2.83], [12.74, -12.8, 4.24], [14.16, -11.42, 2.78], [15.53, -10.05, 4.26], [8.51, -19.89, 5.65], [9.94, -18.45, 7.1], [11.32, -17.01, 5.67], [12.77, -15.61, 7.09], [14.19, -14.18, 5.66], [15.6, -12.79, 7.12], [8.47, -22.66, 8.47], [9.93, -21.3, 9.91], [5.68, -8.48, -2.84], [7.11, -7.09, -1.41], [2.88, -14.19, -0.01], [4.28, -12.81, 1.46], [5.67, -11.3, 0.07], [7.1, -9.9, 1.45], [8.53, -8.52, -0.01], [9.95, -7.1, 1.42], [2.8, -17.05, 2.93], [4.32, -15.75, 4.4], [5.67, -14.27, 2.92], [7.07, -12.76, 4.27], [8.51, -11.35, 2.85], [9.95, -9.92, 4.24], [11.38, -8.52, 2.81], [12.79, -7.11, 4.24], [5.57, -17.31, 6.0], [7.07, -15.63, 7.12], [8.47, -14.2, 5.67], [9.9, -12.74, 7.07], [11.36, -11.35, 5.65], [12.75, -9.92, 7.09], [5.58, -19.61, 8.18], [7.09, -18.55, 9.85], [8.45, -17.08, 8.48], [9.93, -15.59, 9.99], [0.0, -11.37, -0.01], [1.43, -9.95, 1.41], [2.84, -8.49, 0.01], [4.26, -7.09, 1.43], [5.7, -5.67, 0.02], [7.1, -4.26, 1.45], [0.01, -14.21, 2.81], [1.46, -12.82, 4.25], [2.85, -11.38, 2.84], [4.24, -9.92, 4.25], [5.7, -8.48, 2.86], [7.1, -7.07, 4.27], [2.89, -14.24, 5.67], [4.27, -12.78, 7.1], [5.67, -11.34, 5.69], [7.09, -9.88, 7.06], [8.53, -8.48, 5.65], [9.93, -7.06, 7.09], [2.66, -17.03, 8.42], [4.12, -15.69, 9.75], [5.68, -14.19, 8.54], [7.11, -12.66, 9.88], [8.52, -11.26, 8.49], [9.95, -9.88, 9.92], [5.43, -17.32, 11.11], [7.96, -15.19, 13.59], [-0.01, -5.64, -0.1], [1.41, -4.24, 1.46], [2.91, -2.74, -0.04], [4.26, -1.42, 1.48], [-2.86, -11.41, 2.82], [-1.39, -10.05, 4.26], [0.01, -8.63, 2.88], [1.4, -7.06, 4.28], [3.04, -5.59, 2.92], [4.12, -4.09, 4.42], [-2.84, -14.2, 5.67], [-1.41, -12.79, 7.1], [0.05, -11.43, 5.69], [1.4, -9.95, 7.12], [2.9, -8.56, 5.77], [4.24, -7.03, 7.08], [5.61, -5.61, 5.56], [7.04, -4.23, 7.03], [0.02, -14.21, 8.52], [1.43, -12.78, 9.93], [2.85, -11.36, 8.52], [4.25, -9.9, 9.92], [5.65, -8.48, 8.48], [7.07, -7.07, 9.89], [2.87, -14.2, 11.35], [4.21, -12.69, 12.8], [5.64, -11.33, 11.35], [7.08, -9.91, 12.75], [2.86, -17.03, 14.17], [4.3, -15.63, 15.58], [0.01, 0.06, 0.0], [1.48, 1.43, 1.42], [-3.03, -5.67, 2.86], [-1.35, -4.1, 4.25], [0.11, -2.54, 2.94], [1.62, -1.49, 4.43], [-5.68, -11.38, 5.67], [-4.27, -10.01, 7.14], [-2.62, -8.72, 5.9], [-1.29, -7.14, 7.28], [0.05, -5.58, 5.93], [1.57, -4.07, 6.97], [-2.82, -11.39, 8.56], [-1.43, -9.95, 9.98], [0.1, -8.53, 8.67], [1.49, -7.05, 9.99], [-2.82, -14.2, 11.36], [-1.39, -12.78, 12.77], [0.01, -11.36, 11.36], [1.4, -9.89, 12.77], [0.03, -14.19, 14.19], [1.45, -12.76, 15.61], [-5.66, -5.67, 5.63], [-4.32, -4.21, 7.16], [-5.68, -8.54, 8.53], [-4.28, -7.12, 9.95], [-5.73, -11.45, 11.43], [-4.32, -9.96, 12.83]]}}, "run_times": ["r²SCAN relaxation of the crystal's own cell in VASP (2 atoms): 82 s on 16 vCPUs (AMD EPYC).", "r²SCAN relaxation in VASP (144 atoms): 233 s on 32 vCPUs (Intel Xeon).", "a leg of a r²SCAN trajectory in VASP, 15 runs (144 atoms): 571 to 3,672 s each on 32 vCPUs (AMD EPYC, Intel Xeon).", "r²SCAN relaxation after a trajectory, in VASP (144 atoms): 379 s on 32 vCPUs (AMD EPYC).", "single points in VASP (r²SCAN, PBEsol, RPBE), 3 runs (144 atoms): 139 to 176 s each on 32 vCPUs (AMD EPYC).", "single point in VASP (r²SCAN), 4 runs (144 atoms): 135 to 321 s each on 32 vCPUs (AMD EPYC).", "single points in VASP (r²SCAN, HSE06), 3 runs (144 atoms): 1,118 to 2,353 s each on 32 vCPUs (AMD EPYC).", "r²SCAN single point in VASP, with Bader's charges by critic2 (144 atoms): 220 s on 32 vCPUs (AMD EPYC)."]}